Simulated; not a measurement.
{"material": "amorphous Si₅₂Al₂₈B₂₀ oxide", "nominal_atomic_percent": {"Al": 10.14, "B": 7.25, "O": 63.77, "Si": 18.84}, "how_its_cells_were_made": "The learned potential PET-MAD-S 1.6 cooled 6 melts of about 101 atoms (starting temperature 4200 to 4500 K) at 110 to 120 K/ps, with its pressure corrected to DFT's, to 45% of their starting temperature, and then to 300 K in a few ps. VASP, in r²SCAN+rVV10 without spin, then relaxed each glass's atoms and volume at 0 K. Springs kept the hot anions from pairing. So fast a quench leaves more disorder than a real glass has, and the composition may really crystallise or unmix.", "cell": "Number 1 of 6. One cell's values scatter about the glass's.", "atoms_in_the_cell": {"Al": 10, "B": 8, "O": 65, "Si": 19}, "structure": {"method": "A learned potential's quench, last relaxed in r²SCAN+rVV10 by our DFT code.", "cubic_cell_side_angstrom": 11.148, "positions_angstrom": {"Al": [[6.19, 7.06, 7.72], [6.7, 5.89, 10.51], [4.74, 3.65, 7.05], [5.87, 10.91, 5.55], [10.99, 10.09, 1.45], [9.49, 7.13, 0.08], [7.58, 9.22, 4.18], [10.24, 1.61, 7.36], [4.75, 5.73, 5.12], [4.42, 8.59, 3.75]], "B": [[8.34, 0.53, 5.85], [8.91, 7.03, 4.38], [7.33, 5.65, 5.47], [3.98, 0.32, 0.23], [10.21, 5.65, 8.94], [3.02, 7.97, 6.0], [8.23, 3.68, 0.05], [9.12, 9.16, 2.14]], "O": [[2.31, 5.47, 8.85], [2.14, 0.97, 3.23], [7.29, 1.15, 9.23], [2.79, 0.33, 10.69], [3.77, 7.35, 4.99], [8.67, 8.17, 5.02], [9.55, 5.9, 1.26], [1.39, 4.85, 6.49], [10.3, 3.8, 5.85], [9.42, 5.59, 7.79], [5.69, 5.84, 0.77], [7.35, 1.15, 6.64], [6.95, 2.87, 3.62], [3.95, 5.28, 6.77], [9.92, 8.64, 1.02], [10.3, 6.7, 9.76], [5.23, 3.82, 5.37], [1.58, 3.11, 4.55], [6.25, 6.31, 6.02], [7.7, 10.8, 5.03], [4.08, 2.85, 3.33], [7.83, 7.48, 10.59], [5.99, 5.93, 8.96], [7.9, 8.77, 2.5], [9.26, 9.52, 9.59], [3.36, 2.65, 7.28], [4.71, 7.79, 2.27], [1.96, 0.54, 8.23], [5.18, 10.64, 7.12], [5.13, 0.62, 10.69], [2.18, 7.23, 6.79], [6.68, 9.79, 9.92], [4.78, 8.01, 7.57], [10.23, 0.18, 0.23], [9.63, 0.8, 5.97], [5.3, 1.19, 4.81], [7.64, 0.39, 0.48], [6.1, 3.12, 7.96], [0.65, 5.32, 2.55], [7.54, 8.14, 8.02], [3.19, 5.67, 1.73], [7.98, 4.65, 10.33], [10.28, 0.71, 8.78], [9.08, 2.58, 10.93], [8.86, 2.85, 7.76], [11.0, 4.52, 9.06], [1.81, 2.93, 9.41], [9.82, 10.17, 2.73], [3.97, 0.07, 1.55], [7.79, 4.53, 6.12], [3.11, 9.31, 6.23], [9.42, 4.11, 3.15], [0.74, 10.03, 9.86], [2.01, 3.25, 1.93], [5.12, 5.53, 3.45], [0.74, 2.34, 7.01], [7.59, 3.66, 1.27], [3.2, 9.76, 3.6], [7.9, 6.05, 4.33], [3.3, 9.62, 8.9], [1.5, 10.15, 1.61], [9.01, 1.71, 2.27], [10.06, 6.69, 3.75], [1.34, 4.88, 0.06], [5.83, 9.36, 4.53]], "Si": [[7.82, 8.72, 9.47], [2.5, 2.52, 3.28], [7.29, 2.1, 7.96], [2.1, 2.11, 8.05], [8.23, 3.12, 2.66], [2.21, 10.65, 9.45], [4.15, 9.46, 7.51], [5.43, 2.65, 4.22], [1.34, 4.46, 9.69], [10.18, 5.48, 2.65], [0.76, 3.56, 5.82], [8.97, 1.26, 0.72], [6.64, 0.18, 10.37], [1.85, 4.83, 1.59], [9.14, 4.28, 6.9], [10.39, 10.65, 9.78], [2.47, 5.74, 7.28], [2.69, 10.77, 2.5], [4.74, 6.2, 2.01]]}}, "density": {"method": "The volume that VASP's r²SCAN+rVV10 gave after the learned potential's quench.", "known_error": "It was 4% from the measured density (root mean square) in 45 oxide glasses and dense films.", "g_per_cm3": 2.31}, "thermal_conductivity": {"method": "Calculated by the harmonic theory of Allen and Feldman, in r²SCAN+rVV10 without spin, by our plane-wave PAW DFT code. That relaxed the cell's atoms again at its volume, to 0.003 eV/Å, and found its force constants by perturbation theory, at 500 eV and Γ. They were interpolated to 4×4×4 wavevectors, with the long-ranged forces of the Born charges. A mode's diffusivity sums its couplings to the others by the heat flux, and we gave that sum's delta function a Gaussian's standard deviation of 1.6 meV, which is four spacings of the lower half of the modes. The modes have Bose–Einstein statistics, and the structure is frozen at every temperature. Anharmonicity, the long free paths of sound waves, any electrons' heat and a film's interfaces are left out.", "known_error": "It usually reads low, and it failed its check on films. For about 55 bulk oxide glasses at room temperature, it gave a median 0.8 of the measured value, and 0.65 to 1.1 for eight in ten. About a quarter of those were measured as diffusivities, which we multiplied by our own heat capacities. For 19 oxide and nitride films the median was 0.8 too, but that range was 0.5 to 1.6, and it predicted the changes between one laboratory's films no better than assuming none. In–Zn and In–Ga–Zn oxides read 0.45 to 0.75, and no oxide of Hf or Zr could be checked. Other temperatures are nearly unchecked, and the cold values can be much lower still, as Si₃N₄'s was at 100 K.", "at_300_k_w_per_m_k": 0.855, "along_x_y_and_z_at_300_k_w_per_m_k": [0.933, 0.839, 0.793], "by_temperature_w_per_m_k": {"100 K": 0.422, "150 K": 0.588, "200 K": 0.705, "250 K": 0.79, "300 K": 0.855, "400 K": 0.944, "500 K": 1.0, "600 K": 1.04}}, "dielectric_response": {"method": "Perturbation theory in r²SCAN+rVV10 by our DFT code, on a shifted 2×2×2 mesh, with the ions' part from the harmonic modes at Γ. One soft mode can dominate that part in a cell.", "known_error": "These weren't themselves checked against measurements. In 356 oxide cells both constants were a median 2% above those of a method in VASP, whose static constant erred by about 25% against measured oxides. That one was 1.6 to 1.8 times too high for five of nine films with much La or Zr, and only 0.4 to 0.6 of the four highest measured constants, those of Nb₂O₅, SrTa₂O₆, LaLuO₃ and a bismuth borate.", "electronic_dielectric_constant": 2.26, "static_dielectric_constant": 4.46, "mean_born_charges_e": {"Al": 2.68, "B": 2.12, "O": -1.62, "Si": 3.24}}, "run_times": ["r²SCAN+rVV10 relaxation, perturbation theory with a field and Allen–Feldman sums in our DFT code (102 atoms): 432 s on 16 vCPUs (AMD EPYC)."]}